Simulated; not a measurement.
{"formula": "Ce2PaO6", "space_group": "Immm", "property": "optical response and colour of a metal", "method": {"name": "r²SCAN", "program": "dft", "known_error": "In our tests on 21 metals, its reflectance near 633 nm missed the measured one by 4 percentage points in the median, but by 19 to 28 in copper, TiN and AuAl₂, and in an earlier test by 38 in VN."}, "notes": ["The spectrum is that of independent particles, without local fields or spin–orbit coupling. The free electrons' damping isn't calculated, but taken as 0.1 eV. The transitions between bands are smeared by 0.1 eV, and their lifetimes, which would smooth peaks and dips, are left out.", "A reflectance is a flat surface's at normal incidence, and the colour is that of its mirror reflection in daylight. They and ε are means over polarisations. The film is free-standing and has that mean ε, and the sunlight is AM1.5G. The sphere is far smaller than the wavelength, and a value for a range is a mean over photon energy.", "These are the figures of the magnetic order that is given, and can change much with that order. The plasma energy and colour can be far off if the moments are false. Correlation, which makes the electrons of a narrow f band heavier, is left out, so the real plasma energies are probably lower. r²SCAN misplaces the f levels of Ce and Pa, so the transitions from or to them are unreliable.", "The lowest plasmon is taken as the first energy at which ε₁ rises through zero with an ε₂ under 2, or under 5 if that zero is sharp. The strongest peak of energy loss can lie far higher. Over 8 eV ε₁ often grazes zero, so the plasmon can be many eV wide, and another zero could have counted. Its energy hasn't been tested against measurement.", "The remaining notes are on the crystal's structure and ground state.", "Few compounds of Pa have been made, so a missing competing phase is likelier than usual.", "r²SCAN leaves the 4f electron of trivalent Ce at the Fermi level, which can make an insulator a metal. A partly filled 4f shell has several states in r²SCAN, and a calculation can end in one that is up to 0.1 eV per atom above the lowest.", "Without a U, r²SCAN can turn an insulating oxide or halide with moments into a metal.", "r²SCAN can give a metal moments that are too large, or that the real one lacks, and can choose the wrong order."], "caution": "The crystal's structure or ground state is in some doubt; see the notes after the results.", "structure": {"cell": {"a": 3.888, "b": 5.48, "c": 11.498}, "sites": [["Ce", "4i", 0, 0, 0.3331], ["Pa", "2a", 0, 0, 0], ["O", "4h", 0, 0.2641, 0.5], ["O", "8l", 0, 0.243, 0.1598]], "relaxed_in": "r²SCAN", "starting_structure": "a calculated one from the Alexandria database"}, "values": {"unscreened_plasma_energy_of_free_electrons_eV": 0.9, "least_unscreened_plasma_energy_over_polarisations_eV": 0.26, "polarisation_of_plasmon_and_onset": "along a", "lowest_plasmon_eV": 14.74, "interband_onset_eV": 0.52, "reflectance_percent": {"450 nm": 19, "550 nm": 17, "633 nm": 16, "650 nm": 16}, "permittivity_at_633_nm": {"ε1": 5.4, "ε2": 0.16}, "interband_ε2": {"0.5 eV": 0.59, "0.75 eV": 1.4, "1 eV": 0.51, "1.25 eV": 0.46, "1.5 eV": 0.27, "2 eV": 0.1, "3 eV": 0.19, "5 eV": 4.3}, "colour_CIELAB": {"L*": 48, "a*": 0, "b*": -5, "C*": 5}, "sunlight_absorbed_by_an_opaque_piece_percent": 83, "daylight_through_a_10_nm_film_percent": 93, "width_of_hyperbolic_range_eV": 0.14, "absorption_of_a_small_sphere_in_water_um2_per_um3": {"400 to 700 nm": 0.27, "700 to 1350 nm": 0.89}, "mean_interband_ε2_from_800_to_2500_nm": 0.67}, "ground_state": {"method": "r²SCAN", "program": "dft", "energy_above_hull_meV_per_atom": 0, "magnetic_order": "ferromagnetic", "kind_of_order_is_decided_in_this_method": false}, "notes_on_the_results": {"notes": ["The free electrons' plasma energy is 0.90 eV (1.4 along a, 0.6 along b and 0.3 along c). The plasmon is given for light polarised along a, where the crystal conducts best. That polarisation's ε₁ first rises through zero at 0.53 eV, but with an ε₂ of 2.3 that is too damped to count as a plasmon. With such a loss a zero counts only if its width is under a fifth of its energy, and this one's width is 0.18 eV, which depends on the assumed damping. The lowest zero that is sharp, or has little loss, is the plasmon at 14.74 eV.", "Up to 8 eV, the mean ε₂ of the transitions between bands has local peaks of 1.5 at 0.7 eV and 6.1 at 4.5 eV. For light polarised along a, the ε₂ of the transitions between bands first reaches 1 at 0.52 eV. A clear window, in which it stays under 1 just above the plasmon, is looked for only where the plasmon lies under 5 eV.", "At 633 nm, depending on the polarisation, it reflects 14% along a, 16% along b and 17% along c, a contrast of 3 points.", "Between 0.5 and 5 eV, a small sphere of it in water absorbs with its most prominent peak at 0.76 eV, where its cross-section for each volume is 2.9 μm² per μm³ and ε is 1.5 + 2.5i for the polarisation that absorbs most. By 5 eV that cross-section has risen further, to 35. The sphere's plasmon needs ε₁ near −3.5 and a small ε₂.", "From 0.3 eV, the lowest energy that is looked at, to 0.44 eV the crystal is hyperbolic: ε₁ is negative for one polarisation and positive for another, and in both larger in size than ε₂. The loss matters least at 0.30 eV, where ε is −14 + 6.8i along a, 1.5 + 1.4i along b and 3.0 + 1.4i along c. Its upper end is set by the negative ε₁, and just beyond it ε is −2.5 + 2.7i along a.", "The remaining notes are on the crystal's structure and ground state.", "The magnetic order is undecided, since the lowest states are too close to rank with confidence.", "Spin–orbit coupling takes the ground state's density of states at the Fermi level from 0.52 to 0.77 per eV per atom. So large a change may come from a sharp peak, and is then unreliable."]}, "run_times": {"this_property": ["r²SCAN single point with independent-particle optics (9 atoms, 960 k-points, 75 empty bands, k·p interpolation between the k-points, spin-polarised): 27 min on 16 vCPUs (Intel Xeon)."]}}